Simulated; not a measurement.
{"formula": "UO2(OH)2", "space_group": "Pbca", "property": "relaxed structure and formation energy", "method": {"name": "r²SCAN+rVV10", "program": "dft", "known_error": "On compounds of Pa to Cm in our tests, with or without rVV10, it missed over 50 measured formation enthalpies by 0.07 to 0.08 eV per atom and 147 volumes by 2.2% on average."}, "notes": ["A learned potential took the relaxation's first steps, and DFT finished it. No distortion of lower symmetry was looked for, except any that an order of spins or orbitals brings, so the crystal may be unstable against one.", "The values with spin–orbit coupling rest on a further run, with no atom moved. All the others leave it out. With Pa to Cm we haven't tested the coupling's effect on the formation energy against measurement, and it can differ much between functionals and between programs.", "The hull is built from a list of measured and predicted phases of these elements, in the same method. Most of those were relaxed by a learned potential and then loosely by DFT, which in a few left the potential's cell as it was.", "In our tests the cohesive energies of Th to Cm missed by up to 1 eV per atom.", "The formation energy leaves out zero-point energy, which matters with so much hydrogen.", "A label such as O1 counts that element's sites, in the structure's order.", "The formation energy is relative to α-U, O₂ molecules and H₂ molecules.", "The relaxed crystal is itself among the listed phases, one from the Materials Project.", "Uranium has no stable isotope, so this crystal is radioactive.", "Where empty 5f levels set the gap, that in r²SCAN+rVV10 can be far narrower than a hybrid functional's, and we haven't tested it against measurement.", "With spin–orbit coupling a gap in r²SCAN+rVV10 is usually too narrow, so it needn't be nearer the real one than the gap without."], "structure": {"cell": {"a": 5.631, "b": 6.169, "c": 9.836}, "sites": [["U", "4a", 0, 0, 0], ["O", "8c", 0.146, 0.036, 0.1615], ["O", "8c", 0.1823, 0.1986, 0.4189], ["H", "8c", 0.1534, 0.1634, 0.323]], "relaxed_in": "r²SCAN+rVV10", "before_relaxation": {"source": "a calculated one from the Materials Project", "space_group": "Pbca", "cell": {"a": 5.912, "b": 6.172, "c": 9.885}, "sites": [["U", "4a", 0, 0, 0], ["O", "8c", 0.1291, 0.0334, 0.1669], ["O", "8c", 0.1919, 0.2026, 0.4234], ["H", "8c", 0.1634, 0.163, 0.3273]]}}, "values": {"formation_energy_eV_per_atom": -2.305, "energy_above_hull_meV_per_atom": 13, "cohesive_energy_eV_per_atom": 5.46, "band_gap_eV": 2.92, "gap_is_direct": true, "least_direct_gap_eV": 2.92, "density_g_per_cm3": 5.91, "volume_Å3_per_atom": 12.2, "magnetic_order": "none", "formation_energy_with_spin_orbit_eV_per_atom": -2.325, "band_gap_with_spin_orbit_eV": 2.43, "least_direct_gap_with_spin_orbit_eV": 2.48, "dimensions_of_bonding": 2, "is_polar": false, "nearest_neighbours_Å": {"O–H": 0.98, "U–O": 1.8}, "neighbours": {"U": "6 O (2 at 1.80, 2 at 2.27 and 2 at 2.31 Å, the nearest two 180° apart) [UO₆ octahedron, uneven bonds]", "O1": "1 H at 1.77 Å (bonded to another atom) and 1 U at 1.80 Å", "O2": "1 H at 0.98 Å and 2 U at 2.27 and 2.31 Å (U–O–U 132°)", "H": "1 O at 0.98 Å, facing 1 O at 1.77 Å (O–H···O 164°)"}, "lowest_mixture_of_other_formulas": [{"formula": "UO3", "space_group": "P2_12_12_1", "share_of_atoms": 0.571, "formation_energy_eV_per_atom": -3.24, "structure_is_from": "the Materials Project"}, {"formula": "H2O", "space_group": "R-3", "share_of_atoms": 0.429, "formation_energy_eV_per_atom": -1.067, "structure_is_from": "the Materials Project"}], "energy_above_that_mixture_meV_per_atom": 4}, "measured": ["Measured: density 5.73 g/cm³ (β).", "Measured: formation enthalpy -1533.8 kJ/mol (β, orthorhombic, 298.15 K).", "Measured: formation enthalpy -1533.4 kJ/mol (β, 298 K).", "Measured: volume 12.59 Å³/atom (diffraction)."], "notes_on_the_results": {"notes": ["Through its 6 O, U shares corners with 4 U (U–O–U 132°).", "The strongest bonds, judged by their lengths, form layers, and the shortest contact between those is O–H at 1.77 Å. Between atoms other than H it is O–O at 2.73 Å.", "The crystal lies 13 meV per atom above another structure of this formula, one from the Materials Project in space group Cmce. That structure has a formation energy of −2.317 eV per atom and 10.5 Å³ per atom, and is listed with 14 atoms in its primitive cell. On its own mesh of k-points, that structure's gap is 2.2 eV in r²SCAN+rVV10. The Materials Project or the COD lists a sample in that space group.", "No moments survive from a start with parallel spins.", "The band gap is direct, at Γ. The valence bands are as high at a point near k = (0.13, 0, 0), to within 0.01 eV. Here k is in the reciprocal axes of the conventional cell."]}, "run_times": {"relaxation_and_ground_state": ["The learned potential PET-OMat, first guess at the structure, which DFT may not use (28 atoms): 9 s on 4 vCPUs (AMD EPYC).", "r²SCAN+rVV10 single point (28 atoms, 36 k-points, spin-polarised): 24 s on 16 vCPUs (AMD EPYC).", "r²SCAN+rVV10 single point (28 atoms, 18 k-points): 31 s on 4 vCPUs (AMD EPYC).", "r²SCAN+rVV10 relaxation, 2 runs (28 atoms): 28 s (120 k-points, 2 steps) and 1.9 min (36 k-points, 14 steps) on 16 vCPUs (AMD EPYC).", "r²SCAN+rVV10 single point with band energies, 2 runs (28 atoms, 36 k-points): 14 s (bands at 26 k-points) and 23 s (bands at 66 k-points) on 16 vCPUs (AMD EPYC).", "r²SCAN+rVV10+SOC single point with band energies, 2 runs (28 atoms, 18 k-points): 76 s (bands at 13 k-points) and 8.8 min (with a search for the band edges over many further k-points) on 16 vCPUs (AMD EPYC).", "Together these used 3.6 vCPU-hours."]}}